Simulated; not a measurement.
{"formula": "EuIr2P2", "space_group": "P3_221", "property": "Mössbauer parameters", "of": {"nucleus": "151Eu"}, "method": {"name": "r²SCAN", "program": "dft", "known_error": "In our tests its isomer shifts missed 26 measured ones by 1.3 mm/s on average, of a range of 14."}, "notes": ["The parameters are for atoms at rest. Velocities are for the γ ray of 21.54 keV. The coupling is eQVzz, for the ground level's tabulated quadrupole moment Q of +903 mb (Stone, IAEA, INDC(NDS)-0833, 2021).", "The isomer shift is against EuF₃, from the density at the nucleus by a straight line that is fitted to the measured shifts of 26 sites. It spreads the shifts of Eu(II) about half as widely again as they are measured. For Eu(III) it has held only in oxides and a fluoride. Beside Cl and Br, r²SCAN left that ion partly divalent, and its shift 4 mm/s too low. We haven't compared this nucleus's calculated couplings with measured ones.", "Spin–orbit coupling is left out, which can move the gradients at and beside Eu and Ir. In our tests it moved some heavy elements' by next to nothing, and Bi's in Bi₂Se₃ by over half.", "The gradients are those of the magnetic state, whose order, uneven filling of the orbitals or slight distortion can give a site a gradient or an asymmetry that the structure's symmetry forbids.", "The remaining notes are on the crystal's structure and ground state.", "r²SCAN can make the volume of a compound of divalent Eu 5% too small.", "r²SCAN puts europium's filled 4f states too high, so the real gap may be much wider than r²SCAN's.", "The ground state's band edges weren't searched for again with spin–orbit coupling, so its gap with that may be too wide. The ground state's two gaps alone don't show whether spin–orbit coupling has inverted the bands.", "With spin–orbit coupling a gap in r²SCAN is usually too narrow, unless the bands are inverted, so it needn't be nearer the real one than the gap without.", "r²SCAN can choose the wrong magnetic order, or give one to a crystal that really has none."], "structure": {"cell": {"a": 6.679, "c": 7.08}, "sites": [["Eu", "3a", 0.3964, 0, "2/3"], ["Ir", "3a", 0.8687, 0, "2/3"], ["Ir", "3b", 0.4882, 0, "1/6"], ["P", "6c", 0.1194, 0.7797, 0.0433]], "relaxed_in": "r²SCAN", "starting_structure": "a calculated one from the Materials Project"}, "values": {"sites": {"Eu": {"isomer_shift_mm_per_s": -10.3, "quadrupole_coupling_mm_per_s": -8.51, "Vzz_1e21_V_per_m2": -6.77, "asymmetry": 0.79, "Vzz_axis": "at right angles to c (towards a neighbouring Ir)"}}}, "ground_state": {"method": "r²SCAN", "program": "dft", "energy_above_hull_meV_per_atom": 0, "magnetic_order": "antiferromagnetic"}, "notes_on_the_results": {"notes": ["No hyperfine field is given, since in our tests at Eu and Gd its contact part was 3 to 8 times the whole measured field."]}, "run_times": {"this_property": ["r²SCAN single point with electric field gradients (30 atoms, 72 k-points, spin-polarised): 2.9 min on 16 vCPUs (AMD EPYC)."]}}